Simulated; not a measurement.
{"formula": "La2Hf2O5Se2", "space_group": "I4/mmm", "property": "elastic stiffness", "method": {"name": "r²SCAN, from the stresses under strains of about 1% with the atoms relaxed, at 0 K", "program": "dft", "known_error": "In our tests of r²SCAN on semiconductors and insulators without moments, the bulk modulus was typically 6% from the measured one (167 crystals), and the shear modulus 4%, mostly too high (57)."}, "notes": ["The constants are the independent ones, in Voigt's notation, with x along a and y in the plane of a and b.", "The first three moduli are a polycrystal's, as Hill's means of Reuss's and Voigt's bounds, and they give the sound speeds and the Debye temperature. The hydrostatic bulk modulus is a single crystal's, in the limit of zero pressure. The minimum conductivity is Cahill's estimate of what vibrations alone would carry in the same solid fully disordered, at high temperature, and isn't the crystal's.", "An elastically stable crystal can still have unstable vibrations.", "The values leave out spin–orbit coupling.", "The remaining notes are on the crystal's structure and ground state.", "The gap in r²SCAN is typically 20 to 30% too narrow, by our tests.", "With spin–orbit coupling a gap in r²SCAN is usually too narrow, so it needn't be nearer the real one than the gap without."], "structure": {"cell": {"a": 4.061, "c": 24.788}, "sites": [["La", "4e", 0, 0, 0.3361], ["Hf", "4e", 0, 0, 0.0779], ["O", "2a", 0, 0, 0], ["O", "8g", 0, 0.5, 0.0983], ["Se", "4e", 0, 0, 0.2037]], "relaxed_in": "r²SCAN", "starting_structure": "a calculated one from the Open Quantum Materials Database"}, "values": {"bulk_modulus_GPa": 113, "shear_modulus_GPa": 54.3, "young_modulus_GPa": 140, "poisson_ratio": 0.29, "elastically_stable": true, "elastic_constants_GPa": {"C11": 226, "C12": 71.7, "C13": 76.6, "C33": 138, "C44": 38.6, "C66": 92.7}, "density_g_per_cm3": 7.09, "hydrostatic_bulk_modulus_GPa": 110, "bulk_modulus_bounds_GPa": [110, 115], "shear_modulus_bounds_GPa": [50.3, 58.3], "universal_anisotropy_index": 0.84, "bulk_over_shear_modulus": 2.07, "young_moduli_along_x_y_z_GPa": [178, 178, 98.2], "linear_compressibilities_along_x_y_z_per_TPa": [2.09, 2.09, 4.94], "longitudinal_sound_speed_km_per_s": 5.11, "transverse_sound_speed_km_per_s": 2.77, "mean_sound_speed_km_per_s": 3.09, "debye_temperature_K": 347, "minimum_lattice_thermal_conductivity_W_per_m_K": 0.84}, "ground_state": {"method": "r²SCAN", "program": "dft", "energy_above_hull_meV_per_atom": 15, "magnetic_order": "none"}, "run_times": {"this_property": ["r²SCAN relaxation in a fixed cell for the elastic constants, 2 runs (11 atoms, 100 k-points, 6 steps): 18 to 21 s each on 16 vCPUs (AMD EPYC).", "r²SCAN relaxation in a fixed cell for the elastic constants, 3 runs (11 atoms, 100 k-points): from 12 s (1 step) to 41 s (5 steps) on 4 vCPUs (AMD EPYC), summing to 93 s.", "Together these used 17 vCPU-minutes."]}}